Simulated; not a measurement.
{"formula": "Ag3HfF9", "space_group": "Cc", "property": "Bader charges", "method": {"name": "r²SCAN, with Bader's analysis of the density", "program": "our DFT code", "known_error": "In our tests on over 100 crystals, our DFT code's and VASP's mean charges of an element differed by 0.01 e in the median, and by about 0.3 e at most, in perchlorates, where our DFT code's match a calculation with all the electrons."}, "notes": ["Sites are numbered by element in the order of the structure's list, and are given only where an element's atoms differ by 0.05 e or more.", "A Bader charge is not an oxidation state: in a salt it's usually smaller, and in an alloy it also counts how the atoms share the space.", "Our own script averages the atoms' charges, and gives any maximum of the density on a bond between two like atoms of a non-metal or metalloid to those atoms.", "The values leave out spin–orbit coupling.", "The remaining notes are on the crystal's structure and ground state.", "r²SCAN can choose the wrong magnetic order, or give one to a crystal that really has none."], "caution": "The crystal's structure or ground state is in some doubt; see the notes after the results.", "structure": {"cell": {"a": 13.188, "b": 5.406, "c": 10.708, "beta": 109.9}, "sites": [["Ag", "4a", 0, 0.0096, 0], ["Ag", "4a", 0.0125, 0.4946, 0.263], ["Ag", "4a", 0.3043, -0.0379, 0.9029], ["Hf", "4a", 0.2233, 0.5031, 0.113], ["F", "4a", 0.0775, 0.6685, 0.1334], ["F", "4a", 0.1064, 0.3201, -0.058], ["F", "4a", 0.1809, 0.2293, 0.46], ["F", "4a", 0.2639, 0.1873, 0.7164], ["F", "4a", 0.154, 0.2414, 0.1895], ["F", "4a", 0.354, 0.3709, 0.2633], ["F", "4a", 0.4126, 0.1796, 0.5902], ["F", "4a", 0.3137, 0.3758, 0.011], ["F", "4a", 0.4434, 0.1555, 0.8915]], "relaxed_in": "r²SCAN", "starting_structure": "a calculated one from the Alexandria database"}, "values": {"mean_charges_e": {"Ag": 1.15, "Hf": 2.9, "F": -0.71}, "charges_of_unlike_sites_e": {"Ag1": 0.98, "Ag2": 1.26, "Ag3": 1.21, "F1": -0.69, "F2": -0.72, "F3": -0.73, "F4": -0.72, "F5": -0.75, "F6": -0.77, "F7": -0.64, "F8": -0.75, "F9": -0.58}, "mean_basin_volumes_Å3": {"Ag": 16.9, "Hf": 9.8, "F": 13.1}}, "ground_state": {"method": "r²SCAN", "program": "our DFT code", "energy_above_hull_meV_per_atom": 56, "magnetic_order": "antiferromagnetic"}, "notes_on_the_results": {"notes": ["The remaining notes are on the crystal's structure and ground state.", "The crystal's relaxation moved far from the starting structure.", "Against the structure on which the magnetic orders were first compared, the lowest one's relaxation strains the crystal by up to 1.2% and shifts atoms by up to 0.13 Å.", "Without a U, the gap in r²SCAN of a compound with moments on an open d shell can be several times too narrow."]}, "run_times": {"this_property": ["Our DFT code, r²SCAN single point with Bader charges (26 atoms, 120 k-points, spin-polarised): 2.3 min on 16 vCPUs (AMD EPYC)."]}}